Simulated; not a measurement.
{"formula": "Rb3TlO3", "space_group": "P2_1/c", "property": "relaxed structure and formation energy", "method": {"name": "r²SCAN", "program": "our DFT code", "known_error": "On oxides and halides in our tests, it missed measured formation enthalpies by 0.07 eV per atom and volumes by 1% on average. Its competing phases and elements may have used any of our builds. Put on one zero, their energies agreed within 0.13 meV per atom in nine of ten, but about one magnetic run in fifty ended in another state."}, "notes": ["A learned potential took the relaxation's first steps, and DFT finished it. No distortion of lower symmetry was looked for, except any that an order of spins or orbitals brings, so the crystal may be unstable against one.", "The values with spin–orbit coupling rest on a further run, with no atom moved. All the others leave it out.", "The hull is built from a list of measured and predicted phases of these elements, in the same method. Most of those were relaxed by a learned potential and then loosely by DFT, which in a few left the potential's cell as it was.", "Without spin–orbit coupling, which lowers free atoms of Tl, Pb, Bi and Po, the cohesive energy is too high.", "A label such as Rb1 counts that element's sites, in the structure's order.", "The formation energy is relative to bcc Rb, hcp Tl and O₂ molecules.", "The gap in r²SCAN is typically 20 to 30% too narrow, by our tests."], "values": {"formation_energy_eV_per_atom": -1.206, "energy_above_hull_meV_per_atom": 0, "cohesive_energy_eV_per_atom": 3.04, "band_gap_eV": 1.95, "gap_is_direct": false, "least_direct_gap_eV": 1.96, "density_g_per_cm3": 5.27, "volume_Å3_per_atom": 22.91, "magnetic_order": "none", "formation_energy_with_spin_orbit_eV_per_atom": -1.201, "band_gap_with_spin_orbit_eV": 1.95, "least_direct_gap_with_spin_orbit_eV": 1.95, "dimensions_of_bonding": 3, "is_polar": false, "nearest_neighbours_Å": {"Tl–O": 2.12, "Rb–O": 2.7}, "neighbours": {"Rb1": "6 O (5 at 2.83 to 3.22 and 1 at 3.71 Å), 3 Tl (1 at 3.57, 1 at 3.61 and 1 at 3.72 Å) and 3 Rb (1 at 3.59, 1 at 3.67 and 1 at 3.76 Å) [1 more O at 3.86 Å]", "Rb2": "5 O (4 at 2.74 to 3.01 and 1 at 3.62 Å) and 1 Rb at 3.54 Å [1 more O at 4.09 Å]", "Rb3": "5 O at 2.70 to 3.23 Å", "Tl": "4 O (2 at 2.12, 1 at 2.24 and 1 at 2.25 Å) [TlO₄, with angles of 87 to 123°]", "O1": "2 Tl at 2.24 and 2.25 Å (93° apart) and 4 Rb at 2.81 to 3.22 Å", "O2": "1 Tl at 2.12 Å and 6 Rb at 2.74 to 3.23 Å", "O3": "1 Tl at 2.12 Å and 6 Rb (4 at 2.70 to 2.96 and 2 at 3.62 to 3.71 Å)"}, "shortest_distances_of_other_pairs_Å": {"Tl–Tl": 3.25, "Rb–Tl": 3.42}, "lowest_mixture_of_other_formulas": [{"formula": "Rb8Tl2O7", "space_group": "P2_1/c", "share_of_atoms": 0.809, "formation_energy_eV_per_atom": -1.198, "structure_is_by_analogy": true}, {"formula": "RbTlO2", "space_group": "R-3m", "share_of_atoms": 0.191, "formation_energy_eV_per_atom": -1.12, "structure_is_from": "the Materials Project"}], "energy_above_that_mixture_meV_per_atom": -24}, "structure": {"cell": {"a": 7.831, "b": 7.143, "c": 11.49, "beta": 93.61}, "sites": [["Rb", "4e", 0.0574, 0.1306, 0.1552], ["Rb", "4e", 0.3594, 0.1826, 0.9252], ["Rb", "4e", 0.3685, 0.7009, 0.8095], ["Tl", "4e", 0.1658, 0.5937, 0.0698], ["O", "4e", 0.1083, 0.0374, 0.3947], ["O", "4e", 0.2591, 0.6336, 0.5373], ["O", "4e", 0.3089, 0.0682, 0.6956]], "relaxed_in": "r²SCAN", "before_relaxation": {"source": "a calculated one from the Materials Project", "space_group": "P2_1/c", "cell": {"a": 7.829, "b": 7.155, "c": 11.511, "beta": 93.61}, "sites": [["Rb", "4e", 0.0587, 0.1317, 0.1556], ["Rb", "4e", 0.3596, 0.1822, 0.9246], ["Rb", "4e", 0.3684, 0.7007, 0.81], ["Tl", "4e", 0.1654, 0.5946, 0.07], ["O", "4e", 0.1092, 0.0377, 0.3949], ["O", "4e", 0.2594, 0.6331, 0.5372], ["O", "4e", 0.3092, 0.066, 0.6961]]}}, "notes_on_the_results": {"notes": ["Through its 4 O, Tl shares an edge with 1 Tl. That count leaves out Rb.", "An estimate puts this formula's other structure higher. It rests on a stored DFT result in ABINIT's r²SCAN, shifted by a fit to the scale of our DFT code's r²SCAN. Only the shift depends on a structure that a learned potential relaxed. The nearest is in space group C2/m, and is estimated to lie about 10 meV per atom higher.", "The relaxed crystal is itself among the listed phases, one from the Materials Project, and the Materials Project or the COD lists a sample in its space group.", "No moments survive from a start with parallel spins.", "The band gap is indirect, from a point near k = (0.33, 0, −0.33) to Γ. The least direct gap lies at Γ. Here k is in the reciprocal axes of the conventional cell."]}, "run_times": {"relaxation_and_ground_state": ["The learned potential PET-MAD, first guess at the structure, which DFT may not use (28 atoms): 16 s on 4 vCPUs (Intel Xeon).", "Our DFT code, r²SCAN single point, 2 runs (28 atoms): 14 s (18 k-points, spin-polarised) and 20 s (72 k-points) on 16 vCPUs (AMD EPYC).", "Our DFT code, r²SCAN single point (28 atoms, 12 k-points): 21 s on 4 vCPUs (AMD EPYC).", "Our DFT code, r²SCAN relaxation (28 atoms, 18 k-points, 4 steps): 11 s on 16 vCPUs (AMD EPYC).", "Our DFT code, r²SCAN single point with band energies, 2 runs (28 atoms, 18 k-points): 9 s (bands at 15 k-points) and 24 s (bands at 67 k-points) on 16 vCPUs (AMD EPYC).", "Our DFT code, r²SCAN+SOC single point with band energies (28 atoms, 12 k-points, bands at 14 k-points): 32 s on 16 vCPUs (AMD EPYC).", "Together these used 32 vCPU-minutes."]}}